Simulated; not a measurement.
{"formula": "LiScSiO4", "space_group": "Pnma", "property": "dielectric response", "method": {"name": "r²SCAN perturbation theory, at 0 K", "program": "dft", "known_error": "In our tests against measurements, in r²SCAN, electronic permittivities under 5, in transition metals' compounds, were typically 10% off (4 crystals), and static ones under 20 were 4% off (85, mostly measured at room temperature)."}, "notes": ["The indices and the reflectance, at normal incidence, hold well below the gap and above the vibrations, and the polarisability is by Clausius and Mossotti's relation. A single permittivity is a mean over directions, and the single index and the reflectance follow from the mean electronic permittivity. The principal indices are listed lowest first, and the birefringence is their spread.", "Tensors have x along a and y in the plane of a and b, and a Born tensor is that of the atom at its site's listed position, with a row for each direction of the field. An element's sites are numbered in the structure's order.", "The listed frequencies are harmonic, at Γ and transverse, with each degenerate set given once. Stability away from Γ wasn't calculated.", "The remaining notes are on the crystal's structure and ground state.", "The gap in r²SCAN is typically 20 to 30% too narrow, by our tests."], "structure": {"cell": {"a": 10.414, "b": 5.97, "c": 4.807}, "sites": [["Li", "4a", 0, 0, 0], ["Sc", "4c", 0.2256, 0.25, 0.4924], ["Si", "4c", 0.4094, 0.25, 0.9314], ["O", "4c", 0.0528, 0.25, 0.699], ["O", "4c", 0.4004, 0.25, 0.2646], ["O", "8d", 0.1679, 0.5393, 0.2824]], "relaxed_in": "r²SCAN", "starting_structure": "a measured one from the Crystallography Open Database"}, "values": {"static_permittivity": 11.1, "electronic_permittivity": 3.23, "ionic_permittivity": 7.85, "refractive_index": 1.8, "principal_refractive_indices": [1.768, 1.803, 1.819], "birefringence": 0.051, "reflectance_below_the_gap": 0.081, "electronic_polarisability_Å3_per_formula_unit": 7.61, "static_permittivity_tensor": [[12.1, 0, 0], [0, 11.9, 0], [0, 0, 9.27]], "electronic_permittivity_tensor": [[3.31, 0, 0], [0, 3.25, 0], [0, 0, 3.13]], "born_charges_e": [{"site": "Li", "mean": 1.13, "tensor": [[1.1, -0.15, -0.05], [-0.11, 1.04, -0.07], [0.01, -0.12, 1.23]]}, {"site": "Sc", "mean": 3.78, "tensor": [[3.92, 0, -0.19], [0, 3.98, 0], [0.03, 0, 3.43]]}, {"site": "Si", "mean": 3.17, "tensor": [[3.41, 0, -0.26], [0, 3.05, 0], [0.18, 0, 3.05]]}, {"site": "O1", "mean": -2.01, "tensor": [[-3.03, 0, 0.15], [0, -1.45, 0], [0.21, 0, -1.55]]}, {"site": "O2", "mean": -1.93, "tensor": [[-1.94, 0, 0.5], [0, -1.39, 0], [0.47, 0, -2.45]]}, {"site": "O3", "mean": -2.07, "tensor": [[-1.74, 0.28, 0.27], [0.33, -2.62, 0.4], [0.31, 0.36, -1.85]]}], "infrared_active_frequencies_cm-1": [173, 183, 212, 223, 232, 239, 244, 253, 272, 274, 294, 321, 322, 340, 351, 364, 365, 399, 424, 442, 447, 471, 474, 483, 541, 569, 608, 641, 809, 847, 852, 927, 956, 985, 1056], "permittivity_that_each_adds": [0.01, 0.04, 0.0, 1.05, 1.44, 0.01, 0.0, 0.06, 0.6, 0.42, 0.04, 0.37, 0.27, 0.39, 0.13, 0.04, 0.85, 0.44, 0.18, 0.0, 0.45, 0.04, 0.13, 0.01, 0.03, 0.0, 0.08, 0.07, 0.29, 0.0, 0.01, 0.2, 0.14, 0.02, 0.02], "other_optical_frequencies_cm-1": [111, 124, 130, 177, 178, 189, 197, 201, 208, 210, 221, 243, 262, 270, 274, 278, 279, 296, 315, 326, 341, 346, 351, 390, 399, 421, 429, 433, 445, 445, 500, 534, 545, 547, 590, 592, 655, 816, 822, 830, 853, 874, 902, 903, 968, 995], "highest_polar_longitudinal_frequency_cm-1": 1085}, "ground_state": {"method": "r²SCAN", "program": "dft", "energy_above_hull_meV_per_atom": 0, "magnetic_order": "none"}, "notes_on_the_results": {"notes": ["Of the 7.85 that the ions add to the mean permittivity, 1.44 comes from the vibration at 232 cm⁻¹ (kinetic energy 59% Li, 19% Sc and 16% O), 1.05 from that at 223 cm⁻¹ (47% O, 27% Li and 23% Sc) and 0.85 from that at 365 cm⁻¹ (55% Li and 38% O). The polar vibrations' mean frequency, weighted by what each adds and taken over inverse squares, is 297 cm⁻¹.", "The lowest optical vibration's kinetic energy is 44% O, 40% Sc and 16% Si, and the highest one's 57% O and 41% Si.", "The structure's symmetry forbids piezoelectricity."]}, "run_times": {"this_property": ["r²SCAN DFPT Γ-point phonons, permittivity and Born charges with their ground state (28 atoms, 36 k-points, further k-points of its own for the field's response): 55 s on 16 vCPUs (AMD EPYC)."]}}